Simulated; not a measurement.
{"formula": "HfGe2", "space_group": "Cmcm", "property": "a calculation that gave no result", "of": {"calculation": "a search for hops corrected by DFT", "settings": {"ion": "Ge", "by": "interstitial", "directions": 3}}, "method": {"name": "a search for hops corrected by DFT, for the crystal as relaxed in r²SCAN", "program": "UPET 0.3.1, and the DFT code"}, "structure": {"cell": {"a": 3.788, "b": 15.046, "c": 3.747}, "sites": [["Hf", "4c", 0, 0.1065, 0.25], ["Ge", "4c", 0, 0.4409, 0.25], ["Ge", "4c", 0, 0.7499, 0.25]], "relaxed_in": "r²SCAN", "starting_structure": "a measured one from the Crystallography Open Database"}, "ground_state": {"method": "r²SCAN", "program": "dft", "energy_above_hull_meV_per_atom": 0, "magnetic_order": "none"}, "notes_on_the_results": {"notes": ["No barrier is given for interstitial Ge in all three directions, since DFT didn't settle the saddle in 10 steps from the learned potential's structure. The search ran in the learned potential PET-MAD, in a supercell of 54 atoms that repeats every 9.4 Å, with the crystal's lattice held. The interstitial is neutral, since the crystal is a metal. As the potential relaxes it in this supercell, without DFT, the interstitial can rest in several forms. Form A is at (0.00, 0.32, 0.25), with 5 Ge at 2.31 to 2.45 Å and 5 Hf at 2.86 to 3.26 Å. Form B, which is 0.27 eV higher, is a pair of Ge atoms 2.38 Å apart that share one Ge1 site. Form C, which is 0.32 eV higher, is at (0.00, 0.14, 0.75), with 3 Ge at 2.27 to 2.39 Å and 2 Hf at 2.46 Å. Form D, which is 0.59 eV higher, is at (0.50, 0.47, 0.25), with 2 Ge at 2.34 Å and 3 Hf at 2.45 to 2.56 Å. Energies are counted from the interstitial's lowest form, and the potential's values, in the same supercell, are in brackets. Those values, all of the potential's other figures below and the lengths of the hops come from structures that the potential relaxed and DFT didn't. The interstitial's hops calculated in r²SCAN are one from form B to form C, in which 2 atoms move together, by 1.23 and 1.20 Å, with its saddle at 0.05 eV (0.44); one from form A to form C, in which 2 atoms move together, by 2.17 and 1.66 Å, at 0.46 eV (0.57); one from form A to form B, in which 3 atoms move, but not in step, by 2.96, 1.77 and 1.20 Å, at 1.84 eV (0.66). DFT's steps broke off before they had settled the saddle at 1.84 eV, so that energy is only the last step's, and is no result. The potential's own energies, on structures that it relaxed and DFT didn't, give 0.66 eV in this supercell. DFT has no energy for the saddle that limits the path, so none of its figures counts as a value. In the supercell the potential has 0.44 eV for the saddle that limits its own easiest path, and on the same structures, with no atom moved, a second potential, PET-OMat, has 0.90 eV."]}, "run_times": {"this_calculation": ["The learned potential PET-MAD, relaxations and nudged elastic bands for an interstitial's hops, then single points of the smaller cell in PET-OMat (55 atoms, at least 22 paths, minima and saddles relaxed again with 325 atoms): 93 min on 16 vCPUs (AMD EPYC).", "The learned potential PET-MAD, finite-difference Hessian to precondition DFT's steps, 4 runs (55 atoms): 30 to 48 s each on 4 vCPUs, summing to 2.8 min.", "r²SCAN single point, 22 runs (55 atoms, 60 k-points): 77 s to 3.0 min each on 16 vCPUs (AMD EPYC), summing to 47 min.", "Together these used 38 vCPU-hours."]}}